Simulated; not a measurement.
{"formula": "SrZn2Ga6", "space_group": "P4/mmm", "property": "electric field gradients and quadrupole couplings", "method": {"name": "r²SCAN", "program": "dft", "known_error": "In our tests on 74 crystals, 83 quadrupole couplings of various elements lay typically 10% from the measured ones, and within 25% four times in five, though small ones can be far off."}, "notes": ["The gradients are for atoms at rest. Vzz is the tensor's principal value of largest size. A coupling is the size of eQVzz/h, for the isotope's tabulated quadrupole moment Q (Stone, IAEA, INDC(NDS)-0833, 2021). A site's number counts its element's sites in the structure's order."], "caution": "Some of these results are doubtful; see the notes after them.", "structure": {"cell": {"a": 4.798, "c": 7.627}, "sites": [["Sr", "1a", 0, 0, 0], ["Zn", "2h", 0.5, 0.5, 0.1585], ["Ga", "1b", 0, 0, 0.5], ["Ga", "1d", 0.5, 0.5, 0.5], ["Ga", "4i", 0, 0.5, 0.317]], "relaxed_in": "r²SCAN", "starting_structure": "a calculated one from the Alexandria database"}, "values": {"sites": {"Sr": {"Vzz_1e21_V_per_m2": -0.93, "asymmetry": 0.0, "isotope": "87Sr", "quadrupole_coupling_size_MHz": 6.84, "highest_NQR_line_MHz": 1.14}, "Zn": {"Vzz_1e21_V_per_m2": -3.84, "asymmetry": 0.0, "isotope": "67Zn", "quadrupole_coupling_size_MHz": 11.3, "highest_NQR_line_MHz": 3.39}, "Ga1": {"Vzz_1e21_V_per_m2": -2.64, "asymmetry": 0.0, "Vzz_axis": "along c", "isotope": "69Ga", "quadrupole_coupling_size_MHz": 10.9, "highest_NQR_line_MHz": 5.47}, "Ga2": {"Vzz_1e21_V_per_m2": -5.24, "asymmetry": 0.0, "Vzz_axis": "along c (towards a neighbouring Zn)", "isotope": "69Ga", "quadrupole_coupling_size_MHz": 21.6, "highest_NQR_line_MHz": 10.8}, "Ga3": {"Vzz_1e21_V_per_m2": -4.39, "asymmetry": 0.71, "Vzz_axis": "along c (towards a neighbouring Ga)", "isotope": "69Ga", "quadrupole_coupling_size_MHz": 18.1, "highest_NQR_line_MHz": 9.81}}}, "ground_state": {"method": "r²SCAN", "program": "dft", "energy_above_hull_meV_per_atom": 125, "magnetic_order": "none"}, "notes_on_the_results": {"notes": ["At Ga1, a coarser mesh of k-points changes the gradient by 7%.", "By Löwdin's projections, Ga1's p orbital along the axis of Vzz holds 0.71 electrons, and the two across it 0.61 each on average; Ga2's p orbital along the axis of Vzz holds 0.83 electrons, and the two across it 0.59 each on average; Ga3's p orbital along the axis of Vzz holds 0.81 electrons, and the two across it 0.67 each on average. These counts move charge from anions to cations, so they compare only between sites with like neighbours, and to about 0.03 electron. In our tests such counts followed large changes of a gradient, but not always those of about 10%.", "At Sr and Zn, a coarser mesh of k-points may change the gradient by up to a quarter, or by 0.04 × 10²¹ V/m² where it is small."]}, "run_times": {"this_property": ["r²SCAN single point with electric field gradients (9 atoms, 2,268 k-points): 15 s on 16 vCPUs (AMD EPYC).", "r²SCAN single point with electric field gradients (9 atoms, 1,210 k-points): 28 s on 4 vCPUs (AMD EPYC).", "r²SCAN single point (9 atoms, 512 k-points): 21 s on 4 vCPUs (AMD EPYC).", "Together these used 7.3 vCPU-minutes."]}}